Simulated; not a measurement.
{"formula": "Ca2MnInO5", "space_group": "P2_1", "property": "magnetic ordering temperature, exchange couplings and magnons", "method": {"name": "r²SCAN linear response, with a classical Monte Carlo", "program": "The DFT code and UppASD 6.0.2"}, "notes": ["These values belong to the calculated collinear order, which may well not be the real one, and another order would have others.", "The spins are turned slightly, with all the electrons free to relax, and the energy is mapped on E = −Σ J e·e over pairs of unit vectors, so a positive J favours parallel spins.", "The response leaves out the U with which the crystal was relaxed.", "The model leaves out anisotropy, which can hold a collinear order against a small gain.", "The Curie–Weiss temperature is much rougher than an ordering temperature, and can have the wrong sign where couplings compete.", "A coupling's neighbours are the number of such pairs that an atom of its first site has, on average.", "With the same couplings, quantum spins S would have mean-field and Curie–Weiss temperatures (S + 1)/S times as large as these classical ones.", "The remaining notes are on the crystal's structure and ground state.", "In our tests on oxides, the gap in r²SCAN with a U missed measured ones by 0.5 eV on average, and was about as often too wide as too narrow.", "r²SCAN+U can choose the wrong magnetic order, or give one to a crystal that really has none."], "caution": "Some of these results are doubtful; see the notes after them.", "structure": {"cell": {"a": 3.274, "b": 10.751, "c": 6.612, "beta": 103.91}, "sites": [["Ca", "2a", 0.0482, 0, 0.1735], ["Ca", "2a", 0.1577, 0.6221, 0.2963], ["Mn", "2a", 0.4354, 0.7708, 0.9412], ["In", "2a", 0.2451, 0.3524, 0.4401], ["O", "2a", 0.0695, 0.3754, 0.1117], ["O", "2a", 0.2495, 0.9903, 0.5314], ["O", "2a", 0.2901, 0.7238, 0.6418], ["O", "2a", 0.4261, 0.3167, 0.7672], ["O", "2a", 0.4506, 0.1033, 0.9795]], "relaxed_in": "r²SCAN+U (U = 1.7 eV on Mn)", "starting_structure": "a calculated one from the Alexandria database"}, "values": {"neel_temperature_K": null, "mean_field_temperature_K": null, "curie_weiss_temperature_K": -136, "model_keeps_the_order": false, "magnon_bandwidth_meV": null, "mean_spins_with_what_they_induce_μB": {"Mn": 3.93}, "chief_couplings": [{"pair": "Mn–Mn", "distance_Å": 3.27, "neighbours": 2, "spins": "opposed", "J_meV": -18.7}, {"pair": "Mn–Mn", "distance_Å": 6.22, "neighbours": 2, "spins": "parallel", "J_meV": 0.23}, {"pair": "Mn–Mn", "distance_Å": 6.55, "neighbours": 2, "spins": "parallel", "J_meV": 0.48}, {"pair": "Mn–Mn", "distance_Å": 6.61, "neighbours": 2, "spins": "opposed", "J_meV": 0.17}]}, "ground_state": {"method": "r²SCAN+U", "program": "dft", "energy_above_hull_meV_per_atom": 81, "magnetic_order": "antiferromagnetic"}, "notes_on_the_results": {"notes": ["In this calculation it is an insulator.", "All of one atom's couplings add up to: Mn +39.1 meV. In such a sum each counts as positive where it favours this order. The model fades them out between 7 and 14 Å, and each sum is of the faded ones, though the chief couplings are given whole. In the model, parallel spins lie 37 meV per spin above this order, with the structure held.", "Cooled in UppASD, the model ends in another collinear order, 0.20 meV per spin below this order. That gain is 1.0% of the cooled state's energy. In that state the Mn–Mn pairs at 6.61 Å that are opposed in this order have a mean cosine of +1.00, and the Mn–Mn pairs at 6.64 Å that are parallel in this order have a mean cosine of −1.00.", "In a classical Monte Carlo (UppASD) the cooled state orders at 33 K, against 153 K in mean field. Since that state isn't the collinear order that was calculated, neither of its temperatures is given as a value. Its couplings of over a twentieth of the strongest join the spins only into chains. The Monte Carlo's figure then rests on what little holds the order together, and on the shape of the sample that was simulated, so it isn't given as a value. Whether and where the real crystal orders would also depend on quantum fluctuations and on the anisotropy, which is left out.", "The response is on a k-mesh of 48 points, with a smearing of 0.05 eV.", "For Cr, Mn, Fe and Ni, r²SCAN's couplings are usually too strong (judging by Alaei et al., arXiv:2504.15764). Classical spins order too low, which partly hides that in the temperature.", "The remaining notes are on the crystal's structure and ground state.", "The crystal's relaxation began in space group Cmc2_1 with 18 atoms in the primitive cell, and didn't keep that symmetry."]}, "run_times": {"this_property": ["r²SCAN single point (36 atoms, 32 k-points, spin-polarised, light settings): 35 s on 16 vCPUs (AMD EPYC).", "r²SCAN single point with exchange couplings (36 atoms, 48 k-points, spin-polarised): 10 min on 16 vCPUs (Intel Xeon).", "UppASD, classical Heisenberg Monte Carlo temperature scan with the model's ground state (4 spins and 208 couplings per cell, supercells of some thousands of spins): 1.8 min on 2 vCPUs (AMD EPYC).", "Together these used 2.9 vCPU-hours."]}}